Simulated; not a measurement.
{"formula": "Ba2NpN3", "space_group": "Cmme", "property": "Bader charges", "method": {"name": "r²SCAN, with Bader's analysis of the density", "program": "our DFT code", "known_error": "In our tests on over 100 crystals, our DFT code's and VASP's mean charges of an element differed by 0.01 e in the median, and by about 0.3 e at most, in perchlorates, where our DFT code's match a calculation with all the electrons."}, "notes": ["A Bader charge is not an oxidation state: in a salt it's usually smaller, and in an alloy it also counts how the atoms share the space.", "Our own script averages the atoms' charges, and gives any maximum of the density on a bond between two like atoms of a non-metal or metalloid to those atoms.", "The values leave out spin–orbit coupling.", "The remaining notes are on the crystal's structure and ground state.", "A partly filled 5f shell has several states in r²SCAN, and a calculation can end in one that is up to 0.1 eV per atom above the lowest, with another gap and another ranking of the magnetic orders.", "The ground state's moments on neptunium are the spins alone, without the orbital moments that spin–orbit coupling brings. The real moments on neptunium, and their order, may be quite different, or they may vanish.", "r²SCAN puts the filled 5f levels of neptunium too high and the empty ones too low, so the real gap may be much wider than r²SCAN's.", "The ground state's two gaps alone don't show whether spin–orbit coupling has inverted the bands.", "With spin–orbit coupling a gap in r²SCAN is usually too narrow, unless the bands are inverted, so it needn't be nearer the real one than the gap without.", "r²SCAN can choose the wrong magnetic order, or give one to a crystal that really has none."], "values": {"mean_charges_e": {"Ba": 1.39, "Np": 1.76, "N": -1.51}, "mean_basin_volumes_Å3": {"Ba": 26.3, "Np": 21.7, "N": 16.9}}, "structure": {"cell": {"a": 6.113, "b": 13.705, "c": 5.962}, "sites": [["Ba", "8m", 0, 0.0986, 0.2364], ["Np", "4g", 0, 0.25, 0.7469], ["N", "4e", 0.25, 0.25, 0], ["N", "8m", 0, 0.1072, 0.7303]], "relaxed_in": "r²SCAN", "starting_structure": "a calculated one from the Alexandria database"}, "ground_state": {"method": "r²SCAN", "program": "our DFT code", "energy_above_hull_meV_per_atom": 11, "magnetic_order": "antiferromagnetic"}, "notes_on_the_results": {"notes": ["The remaining notes are on the crystal's structure and ground state.", "The crystal lies 11 meV per atom above another structure of this formula, one built by analogy with a form of Ba₂PuN₃, in space group Cmcm."]}, "run_times": {"this_property": ["Our DFT code, r²SCAN single point with Bader charges (24 atoms, 80 k-points, spin-polarised): 66 s on 16 vCPUs (Intel Xeon)."]}}